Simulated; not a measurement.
{"capacitor": "A film of wurtzite Zn₀.₆₇Mg₀.₃₃O (0001), 8 cation planes thick, at the polar bulk's lattice, between Al-ended RuAl(001) electrodes", "model": "It's a periodic stack at 0 K, which starts as one domain with abrupt, coherent interfaces, though the search may move their outermost anions. One slab of the electrode joins the film's top to the next image's bottom, which shorts the capacitor. The cell's area is 81.7 Å², each plane has 9 of the film's cations, and the electrodes are strained onto it. The alloy is one ordered arrangement, with the same composition in every layer, and its rarer cations in zigzag chains of neighbours across the film, so its gap can differ from a random alloy's. Unless a change is named, the film starts stoichiometric, in whole bilayers. Polarisation is counted from the flat, layered form's, so it points to the metal-polar face.", "method": "Plane-wave PAW DFT in VASP 6.6.1 at 520 eV, with 3 irreducible k-points, Gaussian smearing of 0.15 eV and no spin. For each face the learned potential PET-MAD proposed structures, from a basin-hopping search of the registry and the outermost atoms' places, at one orientation of the electrode. Where it found several low ones, they were ranked by three DFT steps each, in a film of 6 cation planes whose middle was held as in the bulk. The whole stack's atoms and its third cell vector were then relaxed in r²SCAN+rVV10, with PET-MAD proposing the steps. Every other method is a single point on that structure. A barrier is the distance from the Fermi level to the film's band edge, extrapolated to its outermost cations along the straight line of the electrostatic potential at its middle's atoms, whose slope is the field. In a polar (001) fluorite that line is fitted with a tail from each face, which falls to 31% a plane, so its field is the one that the middle would have without the faces' distortions. r²SCAN+rVV10's edges are those of a crystal that repeats the film's middle, on a Γ-centred mesh and without spin–orbit coupling. Each other method's edges are those, moved by its difference from r²SCAN+rVV10 in the bulk. r²SCAN+rVV10, PBEsol, LDA and RPBE, whose gaps are too small, are each self-consistent in the whole stack. The values with HSE06's edges keep r²SCAN+rVV10's potential and Fermi level in the stack. The polarisation is the Berry phase of the crystal that repeats the middle, and the displacement field adds the electrons' response to the film's field, by PBEsol's optical permittivity. A layer's offset is null where it lacks a fifth or more of the bulk's anions. A contact is a pair within 1.2 times the sum of its covalent radii, and isn't a bond where anions lie between two metals.", "known_errors": "These ideal interfaces miss our marks against measured ones, which are rough, oxidised and full of defects. Our 52 barriers with HSE06's edges are a mean of 0.6 eV (28%) off, counting three that we couldn't calculate as wholly wrong, and their changes between electrodes 0.47 eV (94%), with 71% of signs right. In GaN the Fermi level always came out too near the valence band, by up to 1.2 eV. In our own tests, HSE06 in the whole stack differed from its edges alone by a mean of 0.15 eV, and by up to 0.7 (25%). An electrode twice as thick moved two stacks' barriers by up to 0.07 eV (3%), and Quantum ESPRESSO matched VASP's PBEsol barriers to a mean of 0.01 eV (under 1%). The barriers' changes on switching also miss our mark. Eight are a mean of 0.7 eV (130%) from measured ones, which is worse than guessing no change. SrRuO₃'s screening length on BaTiO₃ is 2.1 and 3.4 times two measured ones. An electrode twice as thick moved two stacks' changes by 0.05 eV (14 and 10%). Faces of nearly the same energy can have very different barriers, and the search can miss a lower one. Between HfO₂, Hf₀.₅Zr₀.₅O₂ and ZrO₂ on one electrode, beyond the usual shift between those films, 30% of the barriers differed by over 0.25 eV (14% of their mean), and the worst by 2.5 eV, which can reverse the change on switching. So such a difference may come from the face that was found, and not from the film or electrode.", "numerical_checks": "The relaxation took 11 DFT points, and left a largest force of 0.031 eV/Å. A single point with spin ended with no moment over 0.05 µB. A finer k-mesh moves PBEsol's barriers by up to 0.110 eV (6.8% of its gap), and the voltage across the film from -0.307 to -0.339 V (by 11%).", "doubts": ["The electrode is strained by up to 5.9%.", "Some of these results are doubtful; see the notes after them."], "the_film's_bulk": {"lattice": "stress-free", "atoms_in_its_cell": 12, "that_cell's_r²SCAN+rVV10_edges_A": [5.607, 5.609, 5.167], "angles_deg": [90.0, 90.0, 120.0], "gaps_eV": {"r²SCAN+rVV10": 2.15, "PBEsol": 1.62, "LDA": 1.66, "RPBE": 1.83, "HSE06": 3.45}, "the_polar_phase's_r²SCAN+rVV10_polarisation_across_the_film_uC_per_cm2": 82.8, "its_PBEsol_optical_permittivity": 4.1}, "the_electrodes": {"crystal": "CsCl-type RuAl", "face": "Al-ended RuAl(001)", "r²SCAN+rVV10_bulk_a_b_c_A": [2.981, 2.981, 2.981], "principal_strains_to_fit_the_film_percent": [-2.2, -5.9], "atomic_planes": 7, "atoms_in_its_first_plane": {"Al": 10}}, "on_switching": {"about": "The downward state is the upward one inverted. Each polarity has its own lowest interfaces, so these include any change in their bonding or registry, which a real electrode may not follow. The effective screening length is ε₀ times the barrier's change over the displacement field's, and is negative where that bonding outweighs the imperfect screening.", "either_electrode": {"electron_barrier_with_the_polarisation_pointing_away_less_towards_it_eV": {"r²SCAN+rVV10": 0.33, "PBEsol": 0.31, "LDA": 0.29, "RPBE": 0.33, "the_methods_agree_in_sign": "yes", "PBEsol_on_a_finer_k-mesh": 0.34}, "r²SCAN+rVV10_effective_screening_length_A": 0.018}}, "polarised_upwards": {"outcome": "It stays polar, with 99% of the bulk's polarisation across its middle.", "between_the_outermost_cation_planes_A": 18.33, "barriers_at_the_bottom_and_top_eV": {"r²SCAN+rVV10": {"for_electrons": [-0.3, -0.63], "for_holes": [2.45, 2.78]}, "PBEsol": {"for_electrons": [-0.39, -0.7], "for_holes": [2.02, 2.33]}, "LDA": {"for_electrons": [-0.4, -0.69], "for_holes": [2.07, 2.36]}, "RPBE": {"for_electrons": [-0.32, -0.65], "for_holes": [2.16, 2.49]}, "PBEsol_on_a_finer_k-mesh": {"for_electrons": [-0.47, -0.81], "for_holes": [2.1, 2.44]}}, "upward_field_in_the_film_MV_per_cm": {"r²SCAN+rVV10": -1.8, "PBEsol": -1.7, "LDA": -1.6, "RPBE": -1.8}, "r²SCAN+rVV10_in_the_middle": {"upward_polarisation_of_its_structure_at_no_field_uC_per_cm2": 81.8, "upward_displacement_field_uC_per_cm2": 81.2, "strain_across_the_film_percent": -0.1}, "r²SCAN+rVV10_cation_planes_from_the_bottom": {"height_A": [0.0, 2.56, 5.15, 7.73, 10.31, 12.88, 15.43, 18.33], "cations'_offset_above_their_layer's_anions_A": [0.6, 0.62, 0.61, 0.6, 0.6, 0.59, 0.56, 0.58], "that_offset_in_the_bulk_A": [0.61, 0.61, 0.61, 0.61, 0.61, 0.61, 0.61, 0.61], "states_at_the_Fermi_level_per_eV_and_cation": [0.013, 0.0047, 0.0076, 0.01, 0.011, 0.01, 0.015, 0.068], "cations'_mean_Bader_charge_e": [1.29, 1.4, 1.4, 1.4, 1.4, 1.4, 1.39, 0.99]}, "r²SCAN+rVV10_interfaces": {"bottom": {"outermost_cations_to_the_electrode's_first_plane_A": 2.41, "that_plane's_buckling_A": 0.05, "outermost_non-metals'_heights_beyond_those_cations_A": {"O": [0.57, 0.57, 0.58, 0.58, 0.6, 0.6, 0.62, 0.63, 0.64]}, "contacts_from_the_film_to_the_electrode": [{"pair": "O–Al", "per_nm2": 11.0, "shortest_and_mean_A": [1.79, 1.81]}, {"pair": "Zn–Al", "per_nm2": 1.2, "shortest_and_mean_A": [2.57, 2.57]}, {"pair": "Mg–Al", "per_nm2": 8.6, "shortest_and_mean_A": [3.01, 3.08]}], "Bader_charge_of_the_electrode's_nearer_half_e_per_nm2": 6.45, "outermost_non-metals'_mean_Bader_charges_e": {"O": -1.54}, "search": "PET-MAD relaxed 192 structures, and DFT tried 4. In J/m² over the chosen one they had 0.00, 0.13, 0.20, 0.21 in r²SCAN+rVV10, roughly, and 0.00, 0.12, 0.22, 0.22 on PET-MAD."}, "top": {"outermost_cations_to_the_electrode's_first_plane_A": 2.37, "that_plane's_buckling_A": 0.3, "outermost_non-metals'_heights_beyond_those_cations_A": {"O": [-0.92, -0.91, -0.91, -0.86, -0.78, -0.77, -0.73, 0.33, 0.36]}, "contacts_from_the_film_to_the_electrode": [{"pair": "O–Al", "per_nm2": 2.4, "shortest_and_mean_A": [1.86, 1.87]}, {"pair": "Zn–Al", "per_nm2": 13.5, "shortest_and_mean_A": [2.55, 2.75]}, {"pair": "Mg–Al", "per_nm2": 4.9, "shortest_and_mean_A": [2.98, 3.06]}], "the_film_is_reconstructed_here": "Its last bilayer has flipped over, with O outside its cations.", "Bader_charge_of_the_electrode's_nearer_half_e_per_nm2": 2.03, "outermost_non-metals'_mean_Bader_charges_e": {"O": -1.46}, "search": "PET-MAD relaxed 192 structures, and DFT tried 4. In J/m² over the chosen one they had 0.03, 0.00, 0.04, 0.05 in r²SCAN+rVV10, roughly, and -0.05, 0.00, 0.02, 0.05 on PET-MAD."}}, "r²SCAN+rVV10_structure": {"formula": "Mg24O72Zn48Al40Ru30", "cell_A": [[5.607, 0.0, 0.0], [-2.804, 14.574, 0.0], [-1.246, -1.88, 32.361]], "only_these_atoms_are_printed": "those from 0.7 Å inside the outermost cations' planes to 3.7 Å outside", "atoms_x_y_z_A": "Al -1.27 11.04 -2.44; Al 1.57 8.06 -2.42; Al -1.21 13.95 -2.42; Al 1.56 5.21 -2.41; Al 1.53 10.96 -2.41; Al 1.57 2.30 -2.40; Al 4.37 2.26 -2.40; Al 1.60 13.89 -2.40; Al -1.26 8.09 -2.39; Al 4.36 5.18 -2.39; O -1.25 11.18 -0.64; O 1.45 5.14 -0.63; O 1.35 10.97 -0.62; O -1.10 14.12 -0.60; O 4.41 5.07 -0.60; O -1.14 8.10 -0.58; O 1.71 13.78 -0.58; O 1.56 2.35 -0.57; O 4.40 2.16 -0.57; Zn 0.16 6.61 -0.07; Mg -0.05 9.68 -0.04; Zn 2.53 7.97 -0.03; Zn 0.11 12.59 -0.03; Zn 0.13 3.68 -0.02; Mg 0.16 0.68 -0.01; Zn 2.95 0.97 0.04; Mg 2.90 4.02 0.06; Zn 2.80 12.04 0.10; Mg 1.91 3.21 18.01; Mg 1.85 12.94 18.06; Mg -0.97 8.08 18.24; Zn 1.90 0.01 18.31; Zn 2.14 6.43 18.34; Zn 1.92 9.64 18.34; Zn -0.92 11.36 18.35; Zn 4.51 1.44 18.50; O 0.10 6.41 18.66; O 0.06 3.20 18.69; Zn 4.34 4.82 18.79; Al 0.34 6.34 20.51; Al 0.32 3.22 20.53; Al 3.07 0.38 20.64; Al 3.05 9.15 20.71; Al 3.05 6.23 20.72; Al 0.41 0.31 20.73; Al 0.26 11.98 20.74; Al 3.21 12.02 20.78; Al 3.07 3.31 20.79; Al 0.40 9.21 20.81"}}, "notes_on_the_results": {"doubts": ["In this stack, a finer k-mesh moves PBEsol's barriers by up to 0.110 eV (6.8% of its gap), and the voltage across the film from -0.307 to -0.339 V (by 11%).", "In this stack, in r²SCAN+rVV10 a band edge at a face is past the Fermi level, so carriers have spilled into the film and fill its middle. "]}, "run_times": ["r²SCAN+rVV10 relaxation of the film's bulk crystal in VASP (12 atoms): 1,563 s on 32 vCPUs (AMD EPYC).", "r²SCAN+rVV10, PBEsol, LDA, RPBE, TASK band edges of the film's bulk crystal in VASP (12 atoms): 233 s on 32 vCPUs (AMD EPYC).", "HSE06 band edges of the film's bulk crystal in VASP (12 atoms): 1,247 s on 32 vCPUs (AMD EPYC).", "r²SCAN+rVV10 Berry phases and PBEsol optical permittivity of the film's bulk crystal in VASP (12 atoms): 594 s on 32 vCPUs (AMD EPYC).", "r²SCAN+rVV10 relaxation of an electrode's bulk crystal in VASP (2 atoms): 301 s on 16 vCPUs (AMD EPYC).", "search for an interface's structure with the learned potential PET-MAD, 2 runs (142 atoms): 603 to 755 s each on 32 vCPUs (AMD EPYC).", "first relaxation of a capacitor with the learned potential PET-MAD, 8 runs (178 to 214 atoms): 15 to 25 s each on 8 vCPUs (AMD EPYC, Intel Xeon).", "r²SCAN+rVV10 relaxation of a capacitor in VASP, with steps from PET-MAD, 9 runs (178 to 214 atoms): 3,307 to 14,057 s each on 32 vCPUs (AMD EPYC, Intel Xeon).", "r²SCAN+rVV10 single point of a capacitor in VASP, with Bader charges by critic2 (214 atoms): 3,644 s on 32 vCPUs (Intel Xeon).", "PBEsol, LDA, RPBE single points of a capacitor in VASP (214 atoms): 3,200 s on 32 vCPUs (AMD EPYC).", "PBEsol single point of a capacitor in VASP (214 atoms): 3,832 s on 32 vCPUs (AMD EPYC).", "r²SCAN+rVV10 single point of a capacitor with spin in VASP (214 atoms): 9,160 s on 32 vCPUs (AMD EPYC).", "r²SCAN+rVV10 band edges and Berry phase of a crystal that repeats the film's middle in VASP (12 atoms): 69 s on 32 vCPUs (Intel Xeon)."]}